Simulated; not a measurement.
{"formula": "FeAlH3", "space_group": "Cmcm", "property": "orbital make-up of the electronic states", "method": {"name": "r²SCAN+rVV10, with Löwdin's projections of the states", "program": "our DFT code", "known_error": "In our tests on 61 crystals, our DFT code and VASP agreed within 0.05 eV on a centre and 1 point on a share nine times in ten, but another choice of orbitals often changes a share by 10 to 60% of itself, and typically moves a centre by 0.1 eV, or by 0.3 for an early metal's d and 0.7 for a metal's p."}, "notes": ["Our DFT code projects the states on free atoms' orbitals, made orthogonal by Löwdin's method, and our own script averages over energy, so counts and shares are approximate.", "A shell's centre is the mean energy of the middle 80% of its filled states, over all its element's atoms, and its marks are the means around their 10% and 90% points. Its count includes its share of the bonds, so a formally empty shell has one too.", "Energies are from the valence-band top, and states are counted down to −12 eV, or −17 for Al 3p. A shell may have gaps between its marks, so its centre is a mean and needn't be a level. Weight in a distant band can pull a mark far out, and the centre too.", "The shares of the highest filled and the lowest empty state are means over any states that are degenerate with them. Those within 0.3 eV can differ, since a flatter band nearby can outweigh that state.", "The rest of the states lies in shells that aren't named, such as most elements' outer s, or in no orbital, as between the atoms. Most metals' empty p shells aren't projected on, so their neighbours' counts and shares take in part of that weight."], "caution": "The crystal's structure or ground state is in some doubt; see the notes after the results.", "values": {"filled_shells": {"Fe 3d": {"electrons_per_atom": 7.2, "centre_eV": -2.78, "lower_mark_eV": -5.5, "upper_mark_eV": -1.4}, "Al 3p": {"electrons_per_atom": 2.0, "centre_eV": -5.65, "lower_mark_eV": -10.0, "upper_mark_eV": -2.0}, "H 1s": {"electrons_per_atom": 1.1, "centre_eV": -6.17, "lower_mark_eV": -10.1, "upper_mark_eV": -2.9}}, "shares_within_0.3_eV_of_the_valence_band_top_percent": {"Fe 3d": 39, "H 1s": 36, "Al 3p": 4, "the rest": 21}, "shares_within_0.3_eV_of_the_conduction_band_bottom_percent": {"Fe 3d": 82, "Al 3p": 9, "H 1s": 5, "the rest": 4}, "shares_of_the_highest_filled_state_percent": {"H 1s": 43, "Fe 3d": 31, "the rest": 25}, "shares_of_the_lowest_empty_state_percent": {"Fe 3d": 92, "H 1s": 4, "Al 3p": 2, "the rest": 2}}, "structure": {"cell": {"a": 2.801, "b": 12.616, "c": 4.09}, "sites": [["Fe", "4c", 0, 0.0819, 0.25], ["Al", "4c", 0, 0.4212, 0.25], ["H", "4c", 0, 0.643, 0.25], ["H", "8f", 0, 0.1731, 0.0037]], "relaxed_in": "r²SCAN+rVV10", "starting_structure": "a calculated one from the Alexandria database"}, "ground_state": {"method": "r²SCAN+rVV10", "program": "our DFT code", "energy_above_hull_meV_per_atom": 86, "magnetic_order": "none"}, "notes_on_the_results": {"notes": ["The remaining notes are on the crystal's structure and ground state.", "In r²SCAN+rVV10, a gap as narrow as this crystal's is often half the real one, or less."]}, "run_times": {"this_property": ["Our DFT code, r²SCAN+rVV10 single point with density of states (10 atoms, 847 k-points, 5,600-point k-mesh for the density of states): 11 s on 16 vCPUs (AMD EPYC)."]}}